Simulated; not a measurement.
{"formula": "MgTi3", "space_group": "P-6m2", "property": "magnetic ordering temperature, exchange couplings and magnons", "method": {"name": "r²SCAN linear response, with a classical Monte Carlo", "program": "The DFT code and UppASD 6.0.2"}, "notes": ["The spins are turned slightly, with all the electrons free to relax, and the energy is mapped on E = −Σ J e·e over pairs of unit vectors, so a positive J favours parallel spins.", "The model leaves out anisotropy, which can hold a collinear order against a small gain.", "The Curie–Weiss temperature is much rougher than an ordering temperature, and can have the wrong sign where couplings compete.", "A coupling's neighbours are the number of such pairs that an atom of its first site has, on average.", "An element's sites are numbered as they come in the structure."], "caution": "Some of these results are doubtful; see the notes after them.", "values": {"neel_temperature_K": null, "mean_field_temperature_K": null, "curie_weiss_temperature_K": -0.51, "model_keeps_the_order": false, "magnon_bandwidth_meV": null, "mean_spins_with_what_they_induce_μB": {"Ti2": 0.47}, "chief_couplings": [{"pair": "Ti2–Ti2", "distance_Å": 2.96, "neighbours": 4, "spins": "opposed", "J_meV": -5.7}, {"pair": "Ti2–Ti2", "distance_Å": 2.96, "neighbours": 2, "spins": "parallel", "J_meV": -3.1}, {"pair": "Ti2–Ti2", "distance_Å": 4.51, "neighbours": 1, "spins": "parallel", "J_meV": 14.1}, {"pair": "Ti2–Ti2", "distance_Å": 5.13, "neighbours": 4, "spins": "opposed", "J_meV": 2.6}, {"pair": "Ti2–Ti2", "distance_Å": 5.13, "neighbours": 2, "spins": "parallel", "J_meV": 0.9}, {"pair": "Ti2–Ti2", "distance_Å": 5.19, "neighbours": 1, "spins": "opposed", "J_meV": -3.4}, {"pair": "Ti2–Ti2", "distance_Å": 5.4, "neighbours": 6, "spins": "67% opposed", "J_meV": -0.4}, {"pair": "Ti2–Ti2", "distance_Å": 6.84, "neighbours": 6, "spins": "67% opposed", "J_meV": 0.5}, {"pair": "Ti2–Ti2", "distance_Å": 7.88, "neighbours": 6, "spins": "opposed", "J_meV": 0.6}]}, "structure": {"cell": {"a": 2.964, "c": 9.699}, "sites": [["Mg", "1a", 0, 0, 0], ["Ti", "1b", 0, 0, 0.5], ["Ti", "2h", "1/3", "2/3", 0.2673]], "relaxed_in": "r²SCAN", "starting_structure": "a calculated one from the Open Quantum Materials Database"}, "ground_state": {"method": "r²SCAN", "program": "dft", "energy_above_hull_meV_per_atom": 103, "magnetic_order": "antiferromagnetic", "kind_of_order_is_decided_in_this_method": false}, "notes_on_the_results": {"notes": ["In this calculation it is a metal.", "All of one atom's couplings add up to: Ti2 +20.8 meV. In such a sum each counts as positive where it favours this order. The model fades them out between 12 and 24 Å, and each sum is of the faded ones, though the chief couplings are given whole. Pairs that the crystal's symmetry relates have different couplings in this order, which no Heisenberg model on a rigid lattice would give. One cause may be that the order strains the cell, so that the pairs' lengths differ from those listed by up to 0.09 Å. The couplings are therefore averaged, and then add up to: Ti2 +19.7 meV. In the model, parallel spins lie 9.9 meV per spin above this order, with the structure held.", "Cooled in UppASD, the model ends in a spiral or canted state, 17 meV per spin below this order. That gain is 62.8% of the cooled state's energy. In that state the Ti2–Ti2 pairs at 2.96 Å that are parallel in this order have a mean cosine of −0.50, and the Ti2–Ti2 pairs at 5.13 Å that are opposed in this order have a mean cosine of +1.00. That is for the averaged couplings. With those that were calculated, a small turn lowers this order's energy markedly, so a canted state or another order may lie lower.", "In a classical Monte Carlo (UppASD) the cooled state orders at 152 K, against 205 K in mean field. Since that state isn't the collinear order that was calculated, neither of its temperatures is given as a value. Couplings from small turns may not hold so far from the calculated order, so they suggest only that turning some spins would lower it. In one direction its order has next to no stiffness, since its layers or chains are hardly coupled or since couplings cancel, and a lone layer or chain of such spins never quite orders. So the Monte Carlo's figure is only an estimate: the temperature at which the order spreads across the finite sample that was simulated, or across one of its layers. Whether and where the real crystal orders would depend on its anisotropy and on quantum fluctuations, which are left out.", "The response is on a k-mesh of 784 points, with a smearing of 0.1 eV.", "A metal's distant couplings converge slowly. In our test on 142 metals of up to 16 atoms, by the force theorem, a k-mesh 1.5 times as fine, with the couplings faded out by 36 Å, changed the mean-field temperature by a median 1%. It changed those stiffnesses and magnon speeds that we would give as values by a median 3%, and one in ten by over 14%, and it reversed the order's stability against small turns in 9 of the metals.", "The remaining notes are on the crystal's structure and ground state.", "Learned potentials relaxed some other structures of this formula and put them higher, and DFT didn't calculate them, so one may still be lower.", "The magnetic order is undecided, since the lowest states are too close to rank with confidence. DFT often gives a metal weak moments that the real one lacks, so this one's may not be real.", "In its magnetic order, a distortion strains the crystal by up to 1.7% and shifts atoms by up to 0.06 Å, which is averaged out in the structure that is given."]}, "run_times": {"this_property": ["r²SCAN single point (8 atoms, 96 k-points, spin-polarised, light settings): 13 s on 4 vCPUs (Intel Xeon).", "r²SCAN single point with exchange couplings (8 atoms, 784 k-points, spin-polarised): 40 min on 60 vCPUs (Intel Xeon).", "UppASD, classical Heisenberg Monte Carlo temperature scan with the model's ground state (4 spins and 3,154 couplings per cell, supercells of some thousands of spins): 9.8 min on 4 vCPUs (AMD EPYC).", "Together these used 40 vCPU-hours."]}}